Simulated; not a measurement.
{"material": "amorphous SiO₂/largely crystalline HfO₂ with an oxide layer of 75% Ti and 25% Dy", "family": "dipole layers between amorphous silica and largely crystalline hafnia", "design": {"dopant": "Dy", "codopant": "Ti", "share": 75}, "added_cations_1e14_per_cm2": {"Dy": 1.81, "Ti": 5.44}, "method": "Learned potentials made this structure. NEP89 quenched the two films, and PET-MAD relaxed them, and then, with every mass set to 25 u, melted the middle of the stack at 5000 K, held it at 3200 K for 4.5 ps, cooled it to 1400 K in 9 ps and then to 100 K, and relaxed it. r²SCAN in our DFT code at 500 eV (PAW, Γ point, dipole correction) then relaxed it for up to 12 steps, towards 0.12 eV/Å. Atoms tagged 0 stayed where the potentials put them, and those tagged 2 moved as one body. The undoped stacks' and crystalline oxides' values were calculated beforehand in our DFT code, with the same PAW files. A threshold shift is the vacuum step of a blank, which is the same stack with a layer of HfO₂, less this stack's. The learned potential is poor for open 4f shells, so it melted Y in place of Dy, and only the DFT relaxation tells the two apart. There Dy is trivalent, with its 4f electrons held in the core, so their levels are left out of the gap.", "check_against_measurements": "This method missed its check: for six elements, differences between mean shifts were 0.32 V off, where 0.25 was allowed and predicting no change gives 0.44. That supports a large change's direction, and not its size. The other quantities are unchecked. Measured with Dy alone, in other stacks: about −0.25 V from a 1 nm cap, of which an unknown share reached the interface (Van Elshocht et al., Journal of Vacuum Science and Technology B 27, 209, 2009). Measured with Ti alone, in other stacks: about +0.25 V for 1 nm of its oxide (Maeng et al., Applied Physics Letters 96, 082905, 2010).", "limits": "There is no silicon channel, gate metal or fixed charge, and the layer was put at the interface by hand. The potentials have no explicit long-range electrostatics. PET-MAD's energies favour large dipoles more than r²SCAN's do, so it probably exaggerates differences between layers. The slab's free faces can set its gap. The melt's height is fixed by an assumed volume for each oxide, which the added thickness mostly repeats.", "note": "This is one small glass. Its step scatters from glass to glass by 0.6 to 1.2 V, depending on the layer, so only the mean of many is a prediction. A state's shares are as our DFT code divides it among the atoms, and another division would give other shares.", "caution": "Some of these results are doubtful; see the notes after them.", "zero_of_the_shifts": "The blank only adds HfO₂ to HfO₂, which should shift nothing, yet its vacuum step lies 0.26 ± 0.05 V from that of the stack with no layer, for an unknown cause. So the zero of these shifts is unsure by about that much, and those from the blank were mostly more negative than the measured ones. This layer's mean shift is negative from the blank and positive from the stack with no layer, so the calculation doesn't show which way it moves a threshold.", "threshold_shift_of_all_cells_V": {"mean": -0.011, "standard_error": 0.064, "cells": 127, "mean_from_the_stack_with_no_layer": 0.257}, "r2SCAN": {"vacuum_step_hafnia_less_silica_eV": -1.389, "slab_gap_eV": 3.192, "highest_filled_state_shares": {"O": 0.95, "Si": 0.0, "Hf": 0.04, "Ti": 0.0, "Dy": 0.0}, "lowest_empty_state_shares": {"O": 0.17, "Si": 0.0, "Hf": 0.02, "Ti": 0.81, "Dy": 0.0}, "threshold_shift_V": -0.255, "largest_force_left_eV_per_angstrom": 0.096, "dopants": {"Dy": {"effective_coordination_number": 6.52, "oxygen_bond_angstrom": 2.307, "share_of_its_oxygens_on_Si": 0.0, "share_of_its_oxygens_on_Hf": 0.83}, "Ti": {"effective_coordination_number": 4.31, "oxygen_bond_angstrom": 1.873, "share_of_its_oxygens_on_Si": 0.2, "share_of_its_oxygens_on_Hf": 0.55}}, "Si_O_Si_bridges": 46, "oxygens_on_one_Si": 4, "O_O_bonds": 0}, "structure_from_the_learned_potentials": {"cell_angstrom": [10.5, 10.5, 29.0], "elements": "O Si Si O O Si Si O O Si O O Si O O O O O Si O O O O O O O O O Si O O Si O O O Si Si O O O Si O O O Si O O Si O O Si Si Si O Si O O O O Si O O Si Si Si O Si Si O O O O O O Hf O Hf Hf O O O O Hf Hf O Hf O O O O O O Hf Hf O O Hf Hf O O Hf O O Hf Hf O O O O Hf Hf O O Hf O O Hf O O O O O Hf O O Hf O Hf O Hf O O O O Hf O O O Hf O O O O Hf O Ti Dy O O Dy Ti O O O Ti Ti O Ti O O O O Ti O O O O", "tags": "01110100000101101000111101010101000000001111011110100011100101011101100111221122212122111222121122112212222111121121112212121211122222121122112111111111111111111111111", "positions_angstrom": [[0.079, 10.281, 7.642], [6.973, 3.137, 12.755], [6.818, 5.585, 10.953], [1.369, 3.778, 9.834], [1.404, 2.57, 7.438], [7.176, 3.399, 9.012], [5.028, 10.358, 7.006], [2.867, 2.865, 5.328], [10.083, 4.404, 7.662], [9.795, 4.608, 6.05], [2.537, 8.238, 8.41], [6.536, 4.779, 9.551], [1.362, 2.436, 5.816], [9.172, 8.796, 11.59], [5.051, 0.521, 11.062], [9.0, 10.304, 5.483], [7.826, 6.806, 10.578], [5.268, 10.115, 8.585], [1.043, 3.939, 8.238], [8.203, 4.44, 5.699], [8.576, 9.113, 9.076], [7.029, 2.986, 14.401], [0.045, 0.382, 12.416], [0.51, 9.374, 9.879], [4.459, 1.349, 6.702], [9.402, 0.909, 10.072], [0.972, 0.906, 5.426], [3.828, 8.801, 10.594], [0.024, 10.211, 6.004], [3.009, 4.661, 11.99], [4.045, 9.175, 6.473], [4.361, 1.712, 11.853], [6.815, 3.069, 7.482], [0.403, 8.743, 5.483], [2.076, 5.134, 7.843], [9.358, 0.05, 8.694], [3.682, 5.298, 8.065], [0.218, 3.483, 5.29], [10.279, 6.094, 5.6], [7.656, 1.917, 5.363], [4.104, 5.773, 12.454], [1.532, 8.941, 12.159], [7.39, 4.586, 12.126], [3.383, 2.455, 10.782], [0.621, 7.326, 6.223], [3.775, 4.997, 9.652], [5.448, 2.817, 12.356], [5.138, 9.703, 10.178], [6.518, 8.991, 10.659], [2.228, 7.192, 6.012], [0.138, 9.542, 11.533], [4.264, 2.882, 6.174], [7.805, 0.562, 6.228], [8.265, 0.832, 7.773], [8.323, 2.031, 10.521], [6.809, 2.032, 9.844], [5.395, 6.081, 11.524], [6.435, 10.212, 6.224], [4.238, 3.925, 7.431], [2.616, 8.022, 11.375], [4.31, 6.599, 7.311], [1.619, 7.145, 10.359], [3.308, 7.849, 7.021], [2.844, 3.966, 10.544], [1.091, 8.027, 9.07], [8.718, 3.386, 9.664], [7.058, 3.302, 5.911], [8.026, 8.432, 10.461], [3.268, 7.136, 12.527], [5.545, 3.432, 5.294], [0.199, 7.421, 7.808], [8.042, 2.071, 12.106], [1.876, 3.793, 19.872], [7.062, 7.31, 19.787], [4.283, 3.763, 22.185], [0.401, 3.765, 23.659], [5.914, 8.955, 19.509], [5.18, 9.164, 16.165], [5.698, 5.518, 21.702], [3.169, 5.512, 21.897], [2.843, 0.261, 23.707], [6.86, 8.724, 17.514], [6.946, 2.012, 23.285], [3.389, 7.088, 18.205], [8.42, 5.513, 21.897], [6.947, 9.011, 23.285], [9.904, 2.784, 13.881], [9.806, 9.126, 17.751], [7.398, 5.423, 17.989], [8.092, 7.261, 23.709], [5.652, 3.766, 23.657], [5.696, 2.015, 21.7], [3.363, 3.693, 18.427], [1.698, 9.01, 23.286], [9.835, 3.844, 20.026], [2.136, 2.07, 18.069], [1.697, 5.511, 23.287], [4.284, 7.263, 22.186], [4.571, 5.431, 18.339], [10.102, 5.548, 18.103], [1.697, 2.012, 23.285], [0.402, 0.265, 23.658], [4.609, 5.383, 13.939], [9.534, 3.762, 22.185], [9.534, 7.264, 22.185], [0.401, 7.267, 23.661], [0.447, 2.016, 21.701], [9.676, 2.029, 18.181], [1.959, 5.264, 15.168], [3.18, 0.372, 18.4], [6.114, 5.478, 19.589], [3.17, 9.012, 21.897], [1.836, 7.357, 16.706], [8.735, 3.867, 18.228], [8.093, 0.261, 23.708], [7.166, 3.588, 19.653], [5.628, 2.147, 16.109], [7.368, 2.568, 17.004], [2.842, 7.259, 23.71], [3.169, 2.014, 21.896], [9.852, 7.363, 20.02], [8.419, 9.013, 21.897], [0.543, 9.157, 19.572], [2.843, 3.762, 23.71], [6.418, 0.291, 15.922], [9.533, 0.263, 22.184], [4.546, 0.264, 20.025], [6.015, 1.951, 19.706], [7.029, 0.276, 19.286], [4.282, 0.263, 22.184], [5.651, 0.267, 23.658], [0.448, 5.517, 21.702], [8.419, 2.014, 21.895], [5.651, 7.266, 23.66], [0.829, 5.561, 19.674], [0.448, 9.016, 21.701], [1.714, 9.589, 17.785], [9.837, 0.231, 20.075], [6.948, 5.511, 23.286], [5.698, 9.016, 21.702], [4.54, 7.358, 19.987], [4.592, 3.627, 20.078], [8.093, 3.761, 23.709], [0.614, 2.004, 19.593], [1.177, 9.714, 14.939], [3.755, 5.414, 15.507], [8.307, 0.312, 17.437], [2.14, 5.274, 17.826], [1.746, 1.61, 14.656], [8.539, 7.271, 18.108], [0.195, 1.07, 14.135], [4.83, 2.001, 18.044], [1.851, 0.302, 19.927], [4.139, 9.164, 14.491], [2.983, 0.095, 14.566], [0.705, 8.712, 16.385], [9.355, 1.024, 15.547], [0.634, 5.735, 16.36], [10.037, 7.148, 15.958], [4.33, 9.055, 18.037], [4.41, 7.028, 16.281], [9.609, 4.162, 16.213], [8.836, 2.821, 15.244], [4.257, 3.759, 16.23], [3.716, 1.069, 13.182], [3.884, 0.492, 16.21], [1.852, 7.346, 19.53]]}, "structure_after_r2SCAN": {"cell_angstrom": [10.5, 10.5, 29.0], "elements": "O Si Si O O Si Si O O Si O O Si O O O O O Si O O O O O O O O O Si O O Si O O O Si Si O O O Si O O O Si O O Si O O Si Si Si O Si O O O O Si O O Si Si Si O Si Si O O O O O O Hf O Hf Hf O O O O Hf Hf O Hf O O O O O O Hf Hf O O Hf Hf O O Hf O O Hf Hf O O O O Hf Hf O O Hf O O Hf O O O O O Hf O O Hf O Hf O Hf O O O O Hf O O O Hf O O O O Hf O Ti Dy O O Dy Ti O O O Ti Ti O Ti O O O O Ti O O O O", "tags": "01110100000101101000111101010101000000001111011110100011100101011101100111221122212122111222121122112212222111121121112212121211122222121122112111111111111111111111111", "positions_angstrom": [[0.079, 10.281, 7.642], [7.055, 3.301, 12.693], [6.827, 5.668, 10.892], [1.363, 3.805, 9.842], [1.404, 2.57, 7.438], [7.184, 3.427, 9.001], [5.028, 10.358, 7.006], [2.867, 2.865, 5.328], [10.083, 4.404, 7.662], [9.795, 4.608, 6.05], [2.537, 8.238, 8.41], [6.554, 4.822, 9.511], [1.362, 2.436, 5.816], [9.145, 8.897, 11.6], [5.029, 0.595, 11.068], [9.0, 10.304, 5.483], [7.821, 6.891, 10.521], [5.268, 10.115, 8.585], [1.043, 3.939, 8.238], [8.203, 4.44, 5.699], [8.558, 9.137, 9.07], [7.092, 3.24, 14.338], [0.056, 0.495, 12.368], [0.489, 9.388, 9.871], [4.459, 1.349, 6.702], [9.405, 0.931, 10.06], [0.972, 0.906, 5.426], [3.797, 8.892, 10.591], [0.024, 10.211, 6.004], [3.007, 4.756, 11.997], [4.045, 9.175, 6.473], [4.457, 1.865, 11.828], [6.815, 3.069, 7.482], [0.403, 8.743, 5.483], [2.076, 5.134, 7.843], [9.358, 0.05, 8.694], [3.682, 5.298, 8.065], [0.218, 3.483, 5.29], [10.279, 6.094, 5.6], [7.656, 1.917, 5.363], [4.127, 5.866, 12.419], [1.498, 8.995, 12.162], [7.484, 4.738, 12.069], [3.391, 2.536, 10.806], [0.621, 7.326, 6.223], [3.775, 5.034, 9.652], [5.557, 3.008, 12.194], [5.123, 9.771, 10.188], [6.505, 9.075, 10.692], [2.228, 7.192, 6.012], [0.127, 9.62, 11.524], [4.264, 2.882, 6.174], [7.805, 0.562, 6.228], [8.265, 0.832, 7.773], [8.345, 2.073, 10.5], [6.827, 2.058, 9.838], [5.395, 6.15, 11.452], [6.435, 10.212, 6.224], [4.238, 3.925, 7.431], [2.6, 8.095, 11.378], [4.31, 6.599, 7.311], [1.625, 7.183, 10.374], [3.308, 7.849, 7.021], [2.832, 4.035, 10.558], [1.089, 8.038, 9.071], [8.729, 3.419, 9.635], [7.058, 3.302, 5.911], [8.007, 8.509, 10.467], [3.298, 7.235, 12.526], [5.545, 3.432, 5.294], [0.199, 7.421, 7.808], [8.09, 2.178, 12.088], [2.052, 4.2, 19.839], [7.234, 7.711, 19.74], [4.482, 4.176, 22.144], [0.6, 4.178, 23.618], [6.088, 9.356, 19.466], [5.313, 9.545, 16.122], [5.897, 5.93, 21.661], [3.368, 5.925, 21.856], [3.042, 0.674, 23.666], [7.013, 9.116, 17.476], [7.146, 2.424, 23.244], [3.554, 7.479, 18.178], [8.619, 5.926, 21.856], [7.146, 9.424, 23.244], [9.935, 3.102, 13.73], [9.944, 9.551, 17.727], [7.561, 5.819, 17.942], [8.291, 7.674, 23.668], [5.851, 4.178, 23.616], [5.895, 2.428, 21.659], [3.53, 4.086, 18.394], [1.897, 9.423, 23.246], [10.007, 4.262, 19.966], [2.298, 2.461, 18.045], [1.896, 5.924, 23.246], [4.483, 7.676, 22.145], [4.74, 5.833, 18.324], [10.264, 5.938, 18.027], [1.896, 2.425, 23.244], [0.601, 0.678, 23.617], [4.708, 5.534, 13.89], [9.734, 4.175, 22.144], [9.733, 7.677, 22.144], [0.6, 7.68, 23.62], [0.646, 2.429, 21.66], [9.837, 2.418, 18.132], [2.092, 5.638, 15.141], [3.341, 0.76, 18.378], [6.293, 5.872, 19.549], [3.369, 9.424, 21.856], [1.937, 7.748, 16.696], [8.894, 4.252, 18.16], [8.292, 0.674, 23.667], [7.342, 3.976, 19.592], [5.76, 2.522, 16.064], [7.51, 2.948, 16.943], [3.041, 7.672, 23.669], [3.368, 2.427, 21.855], [10.021, 7.763, 19.962], [8.618, 9.426, 21.856], [0.707, 9.556, 19.536], [3.042, 4.174, 23.67], [6.539, 0.669, 15.896], [9.732, 0.676, 22.143], [4.724, 0.661, 19.988], [6.179, 2.353, 19.665], [7.196, 0.677, 19.25], [4.482, 0.676, 22.143], [5.85, 0.68, 23.617], [0.648, 5.93, 21.662], [8.619, 2.426, 21.854], [5.85, 7.679, 23.62], [0.989, 5.955, 19.623], [0.647, 9.429, 21.66], [1.874, 9.971, 17.755], [10.015, 0.641, 20.034], [7.147, 5.924, 23.246], [5.897, 9.428, 21.661], [4.713, 7.774, 19.944], [4.775, 4.022, 20.036], [8.292, 4.174, 23.668], [0.781, 2.404, 19.547], [1.262, 10.119, 14.927], [3.884, 5.758, 15.468], [8.442, 0.716, 17.397], [2.309, 5.673, 17.799], [1.808, 1.975, 14.406], [8.696, 7.671, 18.063], [0.241, 1.396, 13.998], [4.982, 2.38, 18.008], [2.025, 0.698, 19.901], [4.164, 9.492, 14.52], [3.067, 0.46, 14.592], [0.806, 9.118, 16.369], [9.489, 1.411, 15.488], [0.793, 6.177, 16.328], [10.157, 7.577, 15.927], [4.49, 9.444, 17.99], [4.52, 7.374, 16.234], [9.716, 4.519, 16.129], [8.948, 3.186, 15.166], [4.378, 4.127, 16.24], [3.959, 1.368, 13.273], [3.993, 0.875, 16.188], [2.019, 7.743, 19.493]]}, "notes_on_the_results": {"known_limit": "Where our DFT code holds a lanthanide's 4f shell in the core, it uses pslibrary's PAW files with an added f projector. That projector was set by agreement with VASP, so a repeat in VASP isn't wholly independent. "}, "run_times": ["melt and quench of 2 cells with the learned potential PET-MAD, 64 runs (167 atoms): 2,048 to 5,146 s each on 4 vCPUs (AMD EPYC, Intel Xeon).", "r²SCAN relaxation in our DFT code, 127 runs (167 atoms): 100 to 1,174 s each on 16 vCPUs (AMD EPYC, Intel Xeon).", "HSE06 single point in our DFT code, 4 runs (167 atoms): 507 to 1,115 s each on 16 vCPUs (AMD EPYC, Intel Xeon)."]}